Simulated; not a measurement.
{"formula": "Ag9Ga2Sn", "space_group": "P4/mmm", "property": "plasma frequency and Fermi velocity", "method": {"name": "r²SCAN", "program": "The DFT code and BoltzTraP2 26.3.1", "known_error": "In our tests on 28 metals, its plasma frequencies missed the measured ones by 13% in the median and were mostly too high, most of all in the magnets Fe and FeSn, at 1.7 and 2.6 times the measured."}, "notes": ["BoltzTraP2 interpolated the bands from 1598 irreducible k-points. The sums over the Fermi surface are at 300 K, without spin–orbit coupling. The plasma frequency is Drude's, unscreened. All electrons are taken to have one mean free path λ, which isn't calculated. Correlations that make electrons heavier are left out.", "The remaining notes are on the crystal's structure and ground state.", "r²SCAN puts grey tin, the reference for Sn, about 0.1 eV per atom too far below white tin, the metal (against the real difference in Mehl et al., arXiv:2010.07168). So a metal's formation energy can be about 0.1 eV too high for each Sn atom, as our fit to measured intermetallics also finds, with a wide scatter. That changes its energy above the hull only where elemental Sn is a competing phase."], "values": {"plasma_frequency_eV": 7.18, "rms_fermi_velocity_1e5_m_per_s": 10.8, "resistivity_times_mean_free_path_1e-16_ohm_m2": 10.7, "lowest_plasma_frequency_eV": 6.65, "highest_plasma_frequency_eV": 7.43, "resistivity_times_mean_free_path_along_best_axis_1e-16_ohm_m2": 10.1, "resistivity_times_mean_free_path_along_worst_axis_1e-16_ohm_m2": 12.4}, "structure": {"cell": {"a": 4.113, "c": 12.469}, "sites": [["Ag", "1a", 0, 0, 0], ["Ag", "2e", 0, 0.5, 0.5], ["Ag", "2g", 0, 0, 0.3383], ["Ag", "4i", 0, 0.5, 0.1764], ["Ga", "2h", 0.5, 0.5, 0.337], ["Sn", "1c", 0.5, 0.5, 0]], "relaxed_in": "r²SCAN", "starting_structure": "a calculated one from the Alexandria database"}, "ground_state": {"method": "r²SCAN", "program": "dft", "energy_above_hull_meV_per_atom": 45, "magnetic_order": "none"}, "notes_on_the_results": {"notes": ["The plasma frequency is 7.43 eV in the ab plane and 6.65 along c, with a root mean square of 7.18. On their own k-mesh, these sums have 0.30 states per eV and atom at the Fermi level.", "The resistivity times λ is 10.1 × 10⁻¹⁶ Ω m² in the ab plane and 12.4 along c, with a harmonic mean of 10.7."]}, "run_times": {"this_property": ["r²SCAN single point with band energies (12 atoms, 196 k-points, bands at 50 k-points): 19 s on 4 vCPUs (AMD EPYC).", "r²SCAN single point with band energies, 10 runs (12 atoms, 196 k-points): from 7 s (bands at 110 k-points) to 68 s (bands at 533 k-points) on 16 vCPUs, summing to 5.4 min.", "BoltzTraP2, band interpolation and Boltzmann transport, 5 runs (12 atoms, 8 bands): from 13 s (243 irreducible k-points) to 36 s (1,598 irreducible k-points) on 4 vCPUs (AMD EPYC), summing to 97 s.", "Together these used 94 vCPU-minutes."]}}